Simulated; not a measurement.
{"formula": "La2Mn2Co15", "space_group": "R-3m", "property": "plasma frequency and Fermi velocity", "method": {"name": "r²SCAN", "program": "The DFT code and BoltzTraP2 26.3.1", "known_error": "In our tests on 28 metals, its plasma frequencies missed the measured ones by 13% in the median and were mostly too high, most of all in the magnets Fe and FeSn, at 1.7 and 2.6 times the measured."}, "notes": ["BoltzTraP2 interpolated the bands from 1794 irreducible k-points. The sums over the Fermi surface are at 300 K, without spin–orbit coupling. The plasma frequency is Drude's, unscreened. All electrons are taken to have one mean free path λ, which isn't calculated. Correlations that make electrons heavier are left out.", "These are the figures of the magnetic order that is given, and can change much with that order.", "The remaining notes are on the crystal's structure and ground state.", "r²SCAN puts the magnetic metals Cr, Fe and Co too low in energy beside many of their compounds, so one that has been made can seem unstable, most of all where that element is among its competing phases.", "r²SCAN can give a metal moments that are too large, or that the real one lacks, and can choose the wrong order."], "values": {"plasma_frequency_eV": 3.0, "rms_fermi_velocity_1e5_m_per_s": 3.02, "resistivity_times_mean_free_path_1e-16_ohm_m2": 21.8, "lowest_plasma_frequency_eV": 2.91, "highest_plasma_frequency_eV": 3.05, "resistivity_times_mean_free_path_along_best_axis_1e-16_ohm_m2": 21.5, "resistivity_times_mean_free_path_along_worst_axis_1e-16_ohm_m2": 21.9, "spin_polarisation_of_current_percent": 81}, "structure": {"cell": {"a": 8.479, "c": 12.3}, "sites": [["La", "6c", 0, 0, 0.3506], ["Mn", "6c", 0, 0, 0.1041], ["Co", "9d", 0.5, 0, 0.5], ["Co", "18f", 0.2796, 0, 0], ["Co", "18h", 0.1656, 0.8344, 0.1806]], "relaxed_in": "r²SCAN", "starting_structure": "a calculated one from the Alexandria database"}, "ground_state": {"method": "r²SCAN", "program": "dft", "energy_above_hull_meV_per_atom": 40, "magnetic_order": "ferromagnetic"}, "notes_on_the_results": {"notes": ["The plasma frequency is 3.05 eV in the ab plane and 2.91 along c, with a root mean square of 3.00.", "The resistivity times λ is 21.9 × 10⁻¹⁶ Ω m² in the ab plane and 21.5 along c, with a harmonic mean of 21.8.", "The mean plasma frequency is 2.86 eV for the majority spin and 0.92 eV for the minority spin, which add in squares. In these sums the two spins have 0.16 and 0.35 states per eV and atom, with root-mean-square velocities of 5.12 and 1.12 × 10⁵ m/s. With one relaxation time, the current's spin polarisation is 81%, in favour of the majority spin."]}, "run_times": {"this_property": ["r²SCAN single point with band energies, 23 runs (19 atoms, 400 k-points, spin-polarised): from 51 s (bands at 50 k-points) to 1.7 min (bands at 224 k-points) on 16 vCPUs (Intel Xeon), summing to 30 min.", "BoltzTraP2, band interpolation and Boltzmann transport, 5 runs (19 atoms): from 8 s (23 bands, 50 irreducible k-points) to 32 s (24 bands, 1,794 irreducible k-points) on 4 vCPUs (Intel Xeon), summing to 87 s.", "Together these used 8.0 vCPU-hours."]}}